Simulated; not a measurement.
{"formula": "Ga2O3", "space_group": "Pbcn", "property": "relaxed structure and formation energy", "method": {"name": "r²SCAN", "program": "dft", "known_error": "On oxides and halides in our tests, it missed measured formation enthalpies by 0.07 eV per atom and volumes by 1% on average. Its competing phases and elements may have used any of our builds. Put on one zero, their energies agreed within 0.13 meV per atom in nine of ten, but about one magnetic run in fifty ended in another state."}, "notes": ["A learned potential took the relaxation's first steps, and DFT finished it. No distortion of lower symmetry was looked for, except any that an order of spins or orbitals brings, so the crystal may be unstable against one.", "The hull is built from a list of measured and predicted phases of these elements, in the same method. Most of those were relaxed by a learned potential and then loosely by DFT, which in a few left the potential's cell as it was.", "A label such as O1 counts that element's sites, in the structure's order.", "The formation energy is relative to α-Ga and O₂ molecules.", "The gap in r²SCAN is typically 20 to 30% too narrow, by our tests."], "values": {"formation_energy_eV_per_atom": -2.01, "energy_above_hull_meV_per_atom": 77, "cohesive_energy_eV_per_atom": 4.85, "band_gap_eV": 3.25, "gap_is_direct": false, "least_direct_gap_eV": 3.42, "density_g_per_cm3": 6.63, "volume_Å3_per_atom": 9.38, "magnetic_order": "none", "dimensions_of_bonding": 3, "is_polar": false, "nearest_neighbours_Å": {"Ga–O": 1.93}, "neighbours": {"Ga": "6 O at 1.93 to 2.13 Å [GaO₆ octahedron, uneven bonds, angles 77 to 108°]", "O1": "4 Ga (2 at 1.93 and 2 at 2.04 Å)", "O2": "4 Ga at 1.94 to 2.13 Å"}, "shortest_distances_of_other_pairs_Å": {"Ga–Ga": 2.81}, "lowest_mixture_of_other_formulas": [{"formula": "Ga3O5", "space_group": "Pnma", "share_of_atoms": 0.8, "formation_energy_eV_per_atom": -1.747, "structure_is_from": "the Materials Project"}, {"formula": "GaO", "space_group": "Pbca", "share_of_atoms": 0.2, "formation_energy_eV_per_atom": -1.769, "structure_is_from": "our own calculations"}], "energy_above_that_mixture_meV_per_atom": -258}, "measured": ["Measured on Ga2O3 (C2/m): band gap 4.98 eV.", "Measured on Ga2O3 (beta, monoclinic, C2/m): band gap 4.85 eV.", "Measured on Ga2O3 (β, C2/m): band gap 4.7 eV (approximate).", "Measured on Ga2O3 (β, monoclinic, C2/m): cohesive energy 4.9031 eV per atom (0 K).", "Measured on Ga2O3 (C2/m): cohesive energy 4.94 eV per atom (heats of formation).", "Measured on Ga2O3 (α, R-3c): density 6.48 g/cm³ (293 K).", "Measured on Ga2O3 (alpha, R-3c): density 6.44 g/cm³.", "Measured on Ga2O3 (α, R-3c): density 6.4 g/cm³.", "Measured on Ga2O3 (C2/m): formation enthalpy -261 kcal/mol (298 K).", "Measured on Ga2O3 (C2/m): formation enthalpy -1083.5 kJ/mol (298 K).", "Measured on Ga2O3 (C2/m): formation enthalpy -1083.5 kJ/mol, or -2.2459 eV/atom (298 K).", "Measured on Ga2O3 (β, monoclinic, C2/m): smallest direct gap 4.76 eV.", "Measured on Ga2O3 (β, C2/m): smallest direct gap 4.9 eV (ARPES).", "Measured on Ga2O3 (C2/m): volume 10.44 Å³/atom (273 K, diffraction)."], "structure": {"cell": {"a": 7.351, "b": 4.996, "c": 5.11}, "sites": [["Ga", "8d", 0.1138, 0.2473, 0.0286], ["O", "4c", 0, 0.9525, 0.25], ["O", "8d", 0.1538, 0.3925, 0.3971]], "relaxed_in": "r²SCAN", "before_relaxation": {"source": "a calculated one from the Materials Cloud three-dimensional crystals database, as copied in the data set Massive Atomic Diversity", "space_group": "Pbcn", "cell": {"a": 7.352, "b": 5.012, "c": 5.119}, "sites": [["Ga", "8d", 0.1142, 0.2474, 0.0285], ["O", "4c", 0, 0.9532, 0.25], ["O", "8d", 0.1532, 0.3919, 0.3973]]}}, "notes_on_the_results": {"notes": ["Through its 6 O, Ga shares a face with 1 Ga, edges with 2 Ga, and corners with 11 Ga (Ga–O–Ga 108 to 129°).", "The crystal lies 77 meV per atom above another structure of this formula, a measured one (COD 2004987) in space group C2/m. That structure has a formation energy of −2.087 eV per atom and 10.5 Å³ per atom, and is listed with 10 atoms in its primitive cell. On its own mesh of k-points, that structure's gap is 3.0 eV in r²SCAN.", "No moments survive from a start with parallel spins.", "The band gap is indirect, from a point near k = (0.24, 0, 0.19) to Γ. The least direct gap lies at Γ. Here k is in the reciprocal axes of the conventional cell."]}, "run_times": {"relaxation_and_ground_state": ["r²SCAN single point, 2 runs (20 atoms): 10 s (75 k-points, spin-polarised) and 25 s (192 k-points) on 4 vCPUs.", "r²SCAN relaxation (20 atoms, 75 k-points, 5 steps): 27 s on 4 vCPUs (AMD EPYC).", "r²SCAN single point with band energies, 3 runs (20 atoms, 75 k-points): from 9 s (bands at 37 k-points) to 14 s (bands at 90 k-points) on 4 vCPUs, summing to 36 s.", "Together these used 6.5 vCPU-minutes."]}}